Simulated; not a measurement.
{"formula": "NbVCTe2", "space_group": "P3m1", "property": "orbital make-up of the electronic states", "method": {"name": "r²SCAN+rVV10, with Löwdin's projections of the states", "program": "our DFT code", "known_error": "In our tests on 61 crystals, our DFT code and VASP agreed within 0.05 eV on a centre and 1 point on a share nine times in ten, but another choice of orbitals often changes a share by 10 to 60% of itself, and typically moves a centre by 0.1 eV, or by 0.3 for an early metal's d and 0.7 for a metal's p."}, "notes": ["Our DFT code projects the states on free atoms' orbitals, made orthogonal by Löwdin's method, and our own script averages over energy, so counts and shares are approximate.", "A shell's centre is the mean energy of the middle 80% of its filled states, over all its element's atoms, and its marks are the means around their 10% and 90% points. Its count includes its share of the bonds, so a formally empty shell has one too.", "Energies are from the Fermi level, and states are counted down to −17 eV. A shell may have gaps between its marks, so its centre is a mean and needn't be a level. Weight in a distant band can pull a mark far out, and the centre too.", "Densities of states are of both spins, and are converged to about 5%, except beside narrow peaks and in dips. Those at the Fermi level are averaged over about 0.1 eV, so beside a steep edge they take in its tail.", "The rest of the states lies in shells that aren't named, such as most elements' outer s, or in no orbital, as between the atoms. Most metals' empty p shells aren't projected on, so their neighbours' counts and shares take in part of that weight.", "These states are calculated without spin–orbit coupling, which would split Te 5p."], "values": {"filled_shells": {"Nb 4d": {"electrons_per_atom": 4.2, "centre_eV": null, "lower_mark_eV": null, "upper_mark_eV": -0.7}, "V 3d": {"electrons_per_atom": 3.9, "centre_eV": -2.49, "lower_mark_eV": -6.2, "upper_mark_eV": -0.5}, "C 2p": {"electrons_per_atom": 3.3, "centre_eV": -4.2, "lower_mark_eV": -5.7, "upper_mark_eV": -2.3}, "Te 5s": {"electrons_per_atom": 1.8, "centre_eV": -11.54, "lower_mark_eV": -13.3, "upper_mark_eV": -6.6}, "Te 5p": {"electrons_per_atom": 4.1, "centre_eV": -3.38, "lower_mark_eV": -6.2, "upper_mark_eV": -0.9}}, "states_at_the_fermi_level_per_eV_per_atom": 0.24, "mean_states_per_eV_per_atom_in_ranges_from_the_fermi_level": {"−1.5 to 0 eV": 0.51, "−0.3 to 0 eV": 0.37, "0 to 0.3 eV": 0.43, "0 to 1.5 eV": 0.6}, "shares_at_the_fermi_level_percent": {"V 3d": 47, "Nb 4d": 26, "Te 5p": 22, "C 2p": 2, "Te 5s": 1, "the rest": 3}, "states_at_the_fermi_level_per_eV_per_atom_of_its_element": {"Nb 4d": 0.3, "V 3d": 0.56, "C 2p": 0.029, "Te 5s": 0.004, "Te 5p": 0.13}}, "structure": {"cell": {"a": 3.336, "c": 9.673}, "sites": [["Nb", "1a", 0, 0, 0], ["V", "1b", "1/3", "2/3", 0.2179], ["C", "1c", "2/3", "1/3", 0.1181], ["Te", "1a", 0, 0, 0.4153], ["Te", "1b", "1/3", "2/3", 0.7871]], "relaxed_in": "r²SCAN+rVV10", "starting_structure": "a calculated one from the Open Quantum Materials Database"}, "ground_state": {"method": "r²SCAN+rVV10", "program": "our DFT code", "energy_above_hull_meV_per_atom": 88, "magnetic_order": "none"}, "notes_on_the_results": {"notes": ["Part of Nb 4d lies far down, among the s bands, which pull its lower mark down to −8.7 eV, and can pull its centre too, which comes out at −3.38 eV, so neither is given as a value.", "Within 1.5 eV of the Fermi level the density of states, per eV and atom and averaged over about 0.1 eV, is highest (1.19) at +1.00 eV. It stays above half of that from +0.73 to +1.18 eV. Within 1.5 eV of the Fermi level it is lowest (0.19) at −0.10 eV."]}, "run_times": {"this_property": ["Our DFT code, r²SCAN+rVV10 single point with density of states (5 atoms, 576 k-points, 3,703-point k-mesh for the density of states): 17 s on 16 vCPUs (AMD EPYC)."]}}